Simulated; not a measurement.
{"formula": "FeAl", "space_group": "Pm-3m", "property": "the elastic constants, and the bulk, shear and Young's moduli", "method": {"name": "small strains, starting from the crystal as relaxed in optB88-vdW", "program": "VASP 6.6.1", "run_in": "optB88-vdW", "as_run": ["VASP strained the relaxed crystal, in optB88-vdW."], "in_general": "The cell is strained slightly along each independent direction, its atoms are relaxed, and the elastic constants are read from the stresses, in the ground state's own method and magnetic order. The moduli are Hill's means for a dense polycrystal at 0 K. They say how a perfect crystal gives at first, and nothing of when it yields or breaks. Our DFT code, VASP or ABINIT gives the forces and stresses, and our own scripts fit the constants to them. Outside our DFT code they also relax the atoms, and they correct VASP's stress for its cutoff."}, "notes": ["VASP strained the relaxed crystal, in optB88-vdW."], "values": {"bulk_modulus_in_GPa": 180, "shear_modulus_in_GPa": 97, "Young's_modulus_in_GPa": 247}, "structure": {"cell": {"a": 2.866}, "sites": [["Fe", "1a", 0, 0, 0], ["Al", "1b", 0.5, 0.5, 0.5]], "relaxed_in": "optB88-vdW", "starting_structure": "a measured one from the Crystallography Open Database"}, "notes_on_the_results": {"notes": ["Elastic constants in GPa (atoms relaxed under strains of about 2%): C₁₁ = 260, C₁₂ = 140, C₄₄ = 135.", "A polycrystal, by Hill's mean: bulk modulus 180 GPa, shear modulus 97.2 GPa, Young's modulus 247 GPa, Poisson's ratio 0.27."]}, "run_times": {"this_calculation": ["The learned potential PET-OMat, finite-difference Hessian to precondition DFT's relaxation, 3 runs (2 atoms): 1 s each on 4 vCPUs (AMD EPYC), summing to 3 s.", "VASP, optB88-vdW relaxation in a fixed cell for the elastic constants, 3 runs (2 atoms, 28×28×28 k-mesh, spin-polarised, 1 step): 57 s to 5.8 min each on 16 vCPUs, summing to 12 min.", "Together these used 3.2 vCPU-hours."]}}